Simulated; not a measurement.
{"formula": "In3Sn3Se8", "space_group": "R-3m", "property": "Mössbauer parameters", "of": {"nucleus": "119Sn"}, "method": {"name": "r²SCAN+rVV10", "program": "dft", "known_error": "In our tests its isomer shifts missed 27 measured ones by 0.12 mm/s on average, and its splittings were typically a quarter off, and too large for tin(II)."}, "notes": ["The parameters are for atoms at rest. Velocities are for the γ ray of 23.87 keV. The splitting has the sign of eQVzz, for the excited level's tabulated quadrupole moment Q of −132 mb (Stone, IAEA, INDC(NDS)-0833, 2021).", "The isomer shift is against CaSnO₃ or SnO₂, from the density at the nucleus by a straight line that is fitted to the measured shifts of 27 sites. How well it ranks similar crystals hasn't been tested.", "Spin–orbit coupling is left out, which can move the gradients at and beside In and Sn. In our tests it moved some heavy elements' by next to nothing, and Bi's in Bi₂Se₃ by over half."], "values": {"sites": {"Sn": {"isomer_shift_mm_per_s": 3.46, "quadrupole_splitting_mm_per_s": -0.2, "Vzz_1e21_V_per_m2": 2.3, "asymmetry": 0.57, "Vzz_axis": "at right angles to c"}}}, "structure": {"cell": {"a": 8.093, "c": 21.034}, "sites": [["In", "3a", 0, 0, 0], ["In", "6c", 0, 0, 0.369], ["Sn", "9d", 0.5, 0, 0.5], ["Se", "6c", 0, 0, 0.2465], ["Se", "18h", 0.1581, 0.8419, 0.0801]], "relaxed_in": "r²SCAN+rVV10", "starting_structure": "a calculated one from the Alexandria database"}, "ground_state": {"method": "r²SCAN+rVV10", "program": "dft", "energy_above_hull_meV_per_atom": 108, "magnetic_order": "none"}, "notes_on_the_results": {"notes": ["At Sn, a coarser mesh of k-points changes the quadrupole splitting by 0.02 mm/s.", "By Löwdin's projections, Sn's valence shell holds 1.78 s and 1.78 p electrons, of which the p orbital along the axis of Vzz holds 0.58 electrons, and the two across it 0.60 each on average. These counts move charge from anions to cations, so they compare only between sites with like neighbours, and to about 0.03 electron. In our tests an imbalance of under 0.2 electron followed the gradient poorly. In a few test crystals an s electron was worth about +3.6 mm/s of shift, and a p electron −0.4."]}, "run_times": {"this_property": ["r²SCAN+rVV10 single point with electric field gradients, 2 runs (14 atoms): 16 s (6×6×6 k-mesh) and 28 s (8×8×8 k-mesh) on 16 vCPUs (Intel Xeon).", "r²SCAN+rVV10 single point (14 atoms, 6×6×6 k-mesh): 11 s on 16 vCPUs (AMD EPYC).", "Together these used 15 vCPU-minutes."]}}